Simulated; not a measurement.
{"formula": "La2Be2O5", "space_group": "C2/c", "property": "band gap under pressure", "method": {"name": "r²SCAN, from cells of slightly less and more volume with the shape and atoms relaxed, at 0 K", "program": "dft", "known_error": "In our tests of r²SCAN on nine mostly stiff crystals without moments, the gap's dE/d ln V was on average 1.0 eV from the measured one and its dE/dP 7 meV per GPa, though a soft crystal's error per GPa can be many times that."}, "notes": ["The remaining notes are on the crystal's structure and ground state.", "The gap in r²SCAN is typically 20 to 30% too narrow, by our tests."], "caution": "Some of these results are doubtful; see the notes after them.", "structure": {"cell": {"a": 7.533, "b": 7.35, "c": 7.432, "beta": 91.55}, "sites": [["La", "8f", 0.2369, 0.4646, 0.6957], ["Be", "8f", 0.0306, 0.2175, 0.9696], ["O", "4a", 0, 0, 0], ["O", "4c", 0.25, 0.25, 0], ["O", "4e", 0, 0.7492, 0.25], ["O", "8f", 0.0982, 0.3434, 0.4167]], "relaxed_in": "r²SCAN", "starting_structure": "a calculated one from the Materials Project"}, "values": {"gap_slope_with_pressure_meV_per_GPa": -2.3, "gap_slope_with_log_volume_eV": 0.34, "least_direct_gap_slope_with_log_volume_eV": -1.08, "hydrostatic_bulk_modulus_GPa": 150}, "ground_state": {"method": "r²SCAN", "program": "dft", "energy_above_hull_meV_per_atom": 10, "band_gap_eV": 4.44, "magnetic_order": "none"}, "notes_on_the_results": {"notes": ["With 2% less and more volume (steps of 0.02 in ln V), and the shape and atoms relaxed, the pressure changes by +3.15 and −2.84 GPa, which is a bulk modulus of 150 GPa. Each 1% of volume changes a by 0.42%, b by 0.30% and c by 0.28%, and the angles too.", "The r²SCAN gap changes by −6 meV when squeezed and by +7 meV when stretched, so dE/d ln V is 0.34 eV and dE/dP is −2.3 meV per GPa.", "The least direct gap changes by +22 meV when squeezed and by −21 meV when stretched, so its dE/d ln V is −1.08 eV and its dE/dP is 7.2 meV per GPa.", "A slope of under 1 eV in the volume is within the method's error, so even its sign is unsure."]}, "run_times": {"this_property": ["r²SCAN relaxation in a fixed cell, 7 runs (18 atoms, 192 k-points): from 10 s (3 steps) to 23 s (5 steps) on 16 vCPUs (AMD EPYC), summing to 1.8 min.", "r²SCAN single point with band energies, 3 runs (18 atoms, bands at 51 k-points): from 5 s to 8 s (both of those: 45 k-points) on 16 vCPUs (AMD EPYC), summing to 21 s.", "Together these used 35 vCPU-minutes."]}}